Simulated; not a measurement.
{"property": "hyperfine couplings of a paramagnetic defect, as ESR and ENDOR would see them", "host": "monoclinic HfO₂", "formula": "HfO2", "defect": "Sc on a site of Hf next to Zr on a site of Hf", "symbol": "Sc_Hf–Zr_Hf", "charge": 0, "spin_S": "1/2", "method": "Every coupling is calculated by DFT, and not measured, in the plane-wave PAW program VASP 6.6.1 (a patched build), with the tensors as in Szász, Hornos, Marsman and Gali (Phys. Rev. B 88, 075202). Each is under its method's name: the screened hybrid HSE06; DD-PBE0, an unscreened hybrid with a share of 1/ε∞ = 0.22 of exact exchange (with ε∞ from r²SCAN in our DFT code); the meta-GGA r²SCAN; or the GGA PBEsol. With less exact exchange a trapped carrier tends to spread further. The cell has 144 sites, on r²SCAN's lattice from our DFT code, with the Γ point alone, a cutoff of 400 eV and the PAW files Hf_sv, O, Sc_sv and Zr_sv_GW. The starting structure and the spin came from an earlier search over sites, shapes and spins, in r²SCAN and HSE06 in our DFT code. HSE06 relaxed it at that spin, aiming at forces under 0.05 eV/Å. Each method was then made self-consistent at that one structure and spin, from HSE06's orbitals. The contact term includes VASP's perturbative term for the core's polarisation at O and Sc, which VASP finds with a GGA's potential in every method. It leaves out the frozen core's polarisation at Hf and Zr. No quadrupole coupling is given for Hf, as the field gradient there depends too much on the PAW file or on spin–orbit coupling. The calculation is scalar-relativistic, with no spin–orbit coupling, and so has no g shift and no orbital term. It has no vibrations either. Nuclear spins, moments and abundances are from EasySpin's table, after Stone (IAEA INDC(NDS)-0658 and 0650).", "lab_check": "For nuclei other than transition-metal guests' own, the method passed its check against 73 measured couplings of 45 centres: HSE06's median error in a coupling's size was 7%, with 65 within 30%. DD-PBE0's was 7%, r²SCAN's 10% and PBEsol's 19%. HSE06's median error in 16 measured quadrupole couplings' sizes was 8%, and 58 of 71 centres had the point group of their source's model. Signs weren't checked, and many of the measured values were read from abstracts or from others' tables. Another 8 measured centres have no finished calculation.", "known_error": "In tests in HSE06 on a few centres, the largest coupling of the atom with the most spin changed by up to 7% in a cell twice as large (5 centres, in SiC, AlN, Si₃N₄ and HfO₂), by up to 3% with a higher cutoff and finer grids (9 centres), and by under 1% when relaxed further (10). In the first two of those tests, weaker couplings changed by up to 11% and 6%. All of those were at the Γ point. For five more centres in smaller cells of InGaZnO₄, In₂O₃ and ZnO, three of them at a mean-value point, the higher cutoff and finer grids changed none by over 4%. In narrower gaps the spin reaches further, and the errors are larger: for Se⁺ in Si, in PBEsol, 512 sites on a mesh changed the nearest Si's coupling by about 20%, and a weaker one by over a factor of two. Each PAW file was tested on a few small radicals or free ions, against all-electron X2C in PySCF in the same functional, with the coupling's operator by our own code. Each isotope below has VASP's error in a for the worst test with s-like spin, and for the worst with pure p or d spin, whose a comes from polarisation alone, where there was such a test. Those errors are percentages of the all-electron HSE06 value, and a positive one lies on the side away from zero. With p or d spin, much of r²SCAN's and PBEsol's difference from HSE06 in a is this error in the core's treatment, so b and the atoms' spins compare the functionals more fairly. The field gradients weren't tested in that way. Quadrupole couplings of B, Zn, Ga, Ge and In may be somewhat off. Searching 61 defects again, with three times the random moves, found a lower state at 7 of their 183 stable charges (4%).", "definitions": "Couplings are for H = S·A·I, with the state's whole spin S, and include the sign of the isotope's magnetic moment. The isotropic part a is the contact term. The axial part b is half of the dipolar principal value of largest size, so an axial tensor has a + 2b along its axis and a − b across it. At g = 2, 28.0 MHz splits a line by 1 mT. Vzz is the electric field gradient's principal value of largest size, and η is |Vxx − Vyy|/|Vzz|. In the methods other than HSE06, b and Vzz are from the principal values whose axes lie nearest to HSE06's. An atom's spin is the net spin, in electrons, of all the space that is nearer to it than to any other atom, so a vacancy's is shared among its neighbours. The parts by angular momentum are those within its PAW sphere, which misses much of a diffuse orbital and can take in some of a neighbour's. Places are in Å from the defect's middle. They and the axes are in the Cartesian frame of the primitive cell below. A small v is a vacancy.", "notes": ["A small a of Zr is rough, and wasn't used in finding the point group. The couplings were calculated with VASP's fine grid doubled. "], "structure_in_HSE06": {"in_words": "One Sc lies on a 7-fold site of Hf, with 7 O at 2.06 to 2.33 Å. One Zr lies on a 7-fold site of Hf, with 7 O at 2.02 to 2.28 Å. Those two atoms are 3.41 Å apart.", "atoms_as_element_x_y_z_spin": ["Sc 0.18 -1.13 -1.27 -0.01", "Zr -0.18 1.13 1.27 0.00", "O 1.01 -0.34 0.55 0.02", "O 2.00 -2.08 -1.06 0.03", "O 1.53 2.25 1.59 0.00", "O -0.44 -2.52 -2.76 0.00", "O 0.56 0.48 3.18 0.00", "O -0.87 -2.60 -0.11 0.00", "O -0.84 2.62 -0.14 0.00", "O -1.76 0.02 2.28 0.00", "O -1.37 0.10 -0.33 0.00", "O 1.49 0.46 -2.04 0.83", "O -1.29 2.71 2.49 0.00", "O -0.86 0.06 -2.98 0.00"]}, "spin_on_all_atoms_by_element": {"HSE06": {"Hf": -0.03, "O": 1.04, "Sc": -0.01, "Zr": 0.0}, "DD-PBE0": {"Hf": -0.03, "O": 1.04, "Sc": -0.01, "Zr": 0.0}, "r²SCAN": {"Hf": -0.04, "O": 1.05, "Sc": -0.01, "Zr": 0.0}, "PBEsol": {"Hf": -0.04, "O": 1.05, "Sc": -0.01, "Zr": 0.0}}, "isotopes": {"⁴⁵Sc": {"I": "7/2", "γ/2π_MHz/T": 10.359, "Q_barn": -0.22, "natural_abundance_percent": 100.0, "tests_on_radicals": {"with pure d spin": {"all_electron_a_in_HSE06_MHz": -230, "VASP's_error_percent": {"HSE06": 3, "r²SCAN": -24, "PBEsol": 4}}, "with s-like spin": {"all_electron_a_in_HSE06_MHz": 1569, "VASP's_error_percent": {"HSE06": -4, "r²SCAN": 1, "PBEsol": -4}}, "VASP's_error_in_b_in_HSE06_percent": 13}}, "⁹¹Zr": {"I": "5/2", "γ/2π_MHz/T": -3.975, "Q_barn": -0.176, "natural_abundance_percent": 11.22, "tests_on_radicals": {"with pure d spin": {"all_electron_a_in_HSE06_MHz": 241, "VASP's_error_percent": {"HSE06": 16, "r²SCAN": 58}}, "with s-like spin": {"all_electron_a_in_HSE06_MHz": -255, "VASP's_error_percent": {"HSE06": -12, "r²SCAN": -9, "PBEsol": -10}}, "VASP's_error_in_b_in_HSE06_percent": 0}}, "¹⁷O": {"I": "5/2", "γ/2π_MHz/T": -5.774, "Q_barn": -0.0256, "natural_abundance_percent": 0.038, "tests_on_radicals": {"with s-like spin": {"all_electron_a_in_HSE06_MHz": -275, "VASP's_error_percent": {"HSE06": 3, "r²SCAN": 15, "PBEsol": 6}}, "with pure p spin": {"all_electron_a_in_HSE06_MHz": -58.8, "VASP's_error_percent": {"HSE06": 5, "r²SCAN": 69, "PBEsol": 19}}, "VASP's_error_in_b_in_HSE06_percent": 2}}, "¹⁷⁷Hf": {"I": "7/2", "γ/2π_MHz/T": 1.728, "Q_barn": 3.37, "natural_abundance_percent": 18.6, "tests_on_radicals": {"with pure d spin": "none", "with s-like spin": {"all_electron_a_in_HSE06_MHz": 511, "VASP's_error_percent": {"HSE06": 10, "r²SCAN": 10, "PBEsol": 12}}, "VASP's_error_in_b_in_HSE06_percent": -7}}}, "about_the_shells": "No symmetry was imposed on the runs. The approximate point group has those of the crystal's operations that keep the nearby atoms within 0.07 Å (0.2 Å in a flexible network, if its bonds match), and the main spins and their couplings within 15%, in HSE06 or on a mesh if one was run. Spins and tensors are averaged over it, since the supercell and its k-point often have less symmetry than the defect. Where they split like nuclei by more than that, the group found is too low. A shell is the nuclei of one element that lie about as far from the defect's middle and whose principal values match within about 5% of the largest, by symmetry or by chance. Its values are their mean, and its place, neighbours and axis are those of one of them. Only the defect's own atoms, those with the most spin and the most strongly coupled are given, and none that lies nearly as close to the defect's image in the next cell. The values are for one frozen structure, whose spin can be gathered on fewer atoms than ESR finds. A real centre that hops or tunnels between like distortions shows their average, and one on another of the host's sites may differ.", "approximate_point_group": "C1", "shells": [{"nucleus": "⁴⁵Sc", "count": 1, "role": "the defect's own", "place_Å": "0.18 -1.13 -1.27", "from_the_nearest_atom_with_the_most_spin_Å": 2.19, "neighbours": "7 O at 2.06 to 2.33 Å", "spin_on_each_atom": {"HSE06": -0.009, "DD-PBE0": -0.009, "r²SCAN": -0.011, "PBEsol": -0.009}, "spin_in_its_sphere_in_HSE06": {"s": -0.001, "p": -0.002, "d": -0.009}, "isotropic_a_MHz": {"HSE06": -11.7, "DD-PBE0": -11.4, "r²SCAN": -13.4, "PBEsol": -7.98}, "core's_part_of_a_in_HSE06_MHz": 1.32, "axial_b_MHz": {"HSE06": -0.29, "DD-PBE0": -0.32, "r²SCAN": -0.3, "PBEsol": -0.24}, "principal_values_in_HSE06_MHz": [-12.3, -11.6, -11.3], "axis_of_b_in_HSE06": "0.66 -0.66 -0.36", "quadrupole_coupling_eQVzz/h_MHz": {"HSE06": -12.6, "DD-PBE0": -12.5, "r²SCAN": -11.4, "PBEsol": -10.0}, "η_in_HSE06": 0.06}, {"nucleus": "⁹¹Zr", "count": 1, "role": "the defect's own", "place_Å": "-0.18 1.13 1.27", "from_the_nearest_atom_with_the_most_spin_Å": 3.77, "neighbours": "7 O at 2.02 to 2.28 Å", "spin_on_each_atom": {"HSE06": -0.001, "DD-PBE0": -0.001, "r²SCAN": -0.002, "PBEsol": -0.002}, "spin_in_its_sphere_in_HSE06": {"d": -0.001}, "isotropic_a_MHz": {"HSE06": 0.42, "DD-PBE0": 0.5, "r²SCAN": 0.82, "PBEsol": 1.24}, "axial_b_MHz": {"HSE06": -0.09, "DD-PBE0": -0.09, "r²SCAN": -0.06, "PBEsol": -0.05}, "principal_values_in_HSE06_MHz": [0.55, 0.47, 0.24], "axis_of_b_in_HSE06": "-0.34 0.25 0.91", "quadrupole_coupling_eQVzz/h_MHz": {"HSE06": -23.4, "DD-PBE0": -23.3, "r²SCAN": -23.3, "PBEsol": -22.9}, "η_in_HSE06": 0.12}, {"nucleus": "¹⁷O", "count": 1, "role": "the one with the most spin in HSE06", "place_Å": "1.49 0.46 -2.04", "neighbours": "2 Hf at 2.14 to 2.23 Å and 1 Sc at 2.19 Å", "spin_on_each_atom": {"HSE06": 0.827, "DD-PBE0": 0.808, "r²SCAN": 0.685, "PBEsol": 0.492}, "spin_in_its_sphere_in_HSE06": {"s": 0.012, "p": 0.658}, "isotropic_a_MHz": {"HSE06": -44.5, "DD-PBE0": -41.8, "r²SCAN": -80.2, "PBEsol": -17.9}, "core's_part_of_a_in_HSE06_MHz": 104, "axial_b_MHz": {"HSE06": -122, "DD-PBE0": -120, "r²SCAN": -103, "PBEsol": -71.6}, "principal_values_in_HSE06_MHz": [-289, 78.0, 77.4], "axis_of_b_in_HSE06": "-0.50 0.69 0.52", "quadrupole_coupling_eQVzz/h_MHz": {"HSE06": -14.5, "DD-PBE0": -14.1, "r²SCAN": -11.7, "PBEsol": -7.64}, "η_in_HSE06": 0.09}, {"nucleus": "¹⁷O", "count": 1, "place_Å": "1.85 -0.35 -4.60", "from_the_nearest_atom_with_the_most_spin_Å": 2.71, "neighbours": "3 Hf at 2.04 to 2.18 Å", "spin_on_each_atom": {"HSE06": 0.052, "DD-PBE0": 0.056, "r²SCAN": 0.069, "PBEsol": 0.075}, "spin_in_its_sphere_in_HSE06": {"s": 0.002, "p": 0.048}, "isotropic_a_MHz": {"HSE06": -10.3, "DD-PBE0": -9.96, "r²SCAN": -13.2, "PBEsol": -6.4}, "core's_part_of_a_in_HSE06_MHz": 7.72, "axial_b_MHz": {"HSE06": -9.25, "DD-PBE0": -9.76, "r²SCAN": -11.7, "PBEsol": -11.7}, "principal_values_in_HSE06_MHz": [-28.8, -1.3, -0.87], "axis_of_b_in_HSE06": "-0.19 -0.08 0.98", "quadrupole_coupling_eQVzz/h_MHz": {"HSE06": -1.43, "DD-PBE0": -1.46, "r²SCAN": -1.51, "PBEsol": -1.32}, "η_in_HSE06": 0.98}, {"nucleus": "¹⁷O", "count": 1, "place_Å": "1.94 2.99 -1.03", "from_the_nearest_atom_with_the_most_spin_Å": 2.76, "neighbours": "3 Hf at 2.03 to 2.16 Å", "spin_on_each_atom": {"HSE06": 0.052, "DD-PBE0": 0.056, "r²SCAN": 0.07, "PBEsol": 0.076}, "spin_in_its_sphere_in_HSE06": {"s": 0.001, "p": 0.047}, "isotropic_a_MHz": {"HSE06": -8.54, "DD-PBE0": -8.18, "r²SCAN": -11.7, "PBEsol": -4.89}, "core's_part_of_a_in_HSE06_MHz": 7.68, "axial_b_MHz": {"HSE06": -9.16, "DD-PBE0": -9.73, "r²SCAN": -11.8, "PBEsol": -11.9}, "principal_values_in_HSE06_MHz": [-26.9, 0.82, 0.42], "axis_of_b_in_HSE06": "0.42 0.91 0.01", "quadrupole_coupling_eQVzz/h_MHz": {"HSE06": -1.22, "DD-PBE0": -1.25, "r²SCAN": -1.35, "PBEsol": -1.24}, "η_in_HSE06": 0.54}, {"nucleus": "¹⁷⁷Hf", "count": 1, "place_Å": "3.26 1.63 -1.77", "from_the_nearest_atom_with_the_most_spin_Å": 2.14, "neighbours": "7 O at 2.03 to 2.21 Å", "spin_on_each_atom": {"HSE06": -0.013, "DD-PBE0": -0.013, "r²SCAN": -0.014, "PBEsol": -0.01}, "spin_in_its_sphere_in_HSE06": {"s": -0.001, "p": -0.001, "d": -0.014}, "isotropic_a_MHz": {"HSE06": -19.0, "DD-PBE0": -18.5, "r²SCAN": -17.9, "PBEsol": -13.0}, "axial_b_MHz": {"HSE06": -0.8, "DD-PBE0": -0.77, "r²SCAN": -0.67, "PBEsol": -0.4}, "principal_values_in_HSE06_MHz": [-20.6, -18.7, -17.6], "axis_of_b_in_HSE06": "0.81 0.58 -0.06"}, {"nucleus": "¹⁷O", "count": 1, "place_Å": "2.00 -2.08 -1.06", "from_the_nearest_atom_with_the_most_spin_Å": 2.77, "neighbours": "2 Hf at 2.02 to 2.11 Å and 1 Sc at 2.06 Å", "spin_on_each_atom": {"HSE06": 0.034, "DD-PBE0": 0.037, "r²SCAN": 0.056, "PBEsol": 0.066}, "spin_in_its_sphere_in_HSE06": {"s": 0.001, "p": 0.031}, "isotropic_a_MHz": {"HSE06": -6.34, "DD-PBE0": -6.31, "r²SCAN": -9.92, "PBEsol": -5.35}, "core's_part_of_a_in_HSE06_MHz": 4.94, "axial_b_MHz": {"HSE06": -6.02, "DD-PBE0": -6.58, "r²SCAN": -9.28, "PBEsol": -10.3}, "principal_values_in_HSE06_MHz": [-18.4, -0.41, -0.24], "axis_of_b_in_HSE06": "0.11 0.82 -0.55", "quadrupole_coupling_eQVzz/h_MHz": {"HSE06": 0.7, "DD-PBE0": 0.74, "r²SCAN": 0.91, "PBEsol": 0.97}, "η_in_HSE06": 0.5}, {"nucleus": "¹⁷⁷Hf", "count": 1, "place_Å": "0.65 1.18 -3.98", "from_the_nearest_atom_with_the_most_spin_Å": 2.23, "neighbours": "7 O at 2.04 to 2.23 Å", "spin_on_each_atom": {"HSE06": -0.011, "DD-PBE0": -0.011, "r²SCAN": -0.012, "PBEsol": -0.009}, "spin_in_its_sphere_in_HSE06": {"p": -0.001, "d": -0.011}, "isotropic_a_MHz": {"HSE06": -14.2, "DD-PBE0": -13.9, "r²SCAN": -13.7, "PBEsol": -10.7}, "axial_b_MHz": {"HSE06": -0.67, "DD-PBE0": -0.65, "r²SCAN": -0.58, "PBEsol": -0.36}, "principal_values_in_HSE06_MHz": [-15.6, -14.0, -13.2], "axis_of_b_in_HSE06": "0.36 -0.48 0.80"}], "agreement_between_methods": {"about": "Each is against HSE06. The overlap is 1 − Σ|s − s′|/Σ(|s| + |s′|) over all atoms, and is 1 where their spins are the same. The counts and the mean are over the shells above that have a principal value of 5 MHz or more in HSE06, and the mean is of the changes' sizes, in the principal value whose axis lies nearest to that of HSE06's largest. DD-PBE0 has nearly HSE06's share of exact exchange in this host, so their agreement is little test.", "DD-PBE0": {"overlap_of_the_atoms'_spins": 0.98, "shells_with_the_same_sign_of_a": "7 of 7", "same_strongest_shell": true, "mean_change_in_the_largest_principal_value_percent": 3}, "r²SCAN": {"overlap_of_the_atoms'_spins": 0.86, "shells_with_the_same_sign_of_a": "7 of 7", "same_strongest_shell": true, "mean_change_in_the_largest_principal_value_percent": 20}, "PBEsol": {"overlap_of_the_atoms'_spins": 0.67, "shells_with_the_same_sign_of_a": "7 of 7", "same_strongest_shell": true, "mean_change_in_the_largest_principal_value_percent": 27}}, "host_crystal": {"space_group": "P2_1/c", "primitive_cell_Å": ["5.1136 0.0000 -0.0068", "0.0000 5.1816 0.0000", "-0.8647 0.0000 5.2237"], "supercell_matrix": [[-1, 2, -1], [1, 2, 1], [2, -1, -1]], "nearest_image_Å": 12.4}, "run_times": ["a rough start in PBEsol or PBEsol+U, an HSE06 relaxation, and the couplings in HSE06 and then in the three other methods, in VASP (144 atoms): 16,319 s on 16 vCPUs (AMD EPYC)."]}